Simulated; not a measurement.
{"formula": "AgPdCl2F4", "space_group": "P-1", "property": "magnetocrystalline anisotropy and orbital moments", "method": {"name": "r²SCAN with spin–orbit coupling, by second variation with a local stand-in for r²SCAN's exchange–correlation kernel in the spins' response", "program": "dft", "known_error": "On 20 ferromagnetic metals in our tests, given their measured structures and orders, it had the measured easy direction for 15 and the anisotropy constant within a factor of two for 10, but another order can reverse its sign."}, "notes": ["These values belong to the calculated collinear order, which may well not be the real one, and another order would have others.", "The finest k-mesh has 2,688 points, with 80 empty bands and a smearing of 0.1 eV.", "An element's sites are numbered as they come in the structure.", "The remaining notes are on the crystal's structure and ground state.", "Without a U, r²SCAN can turn an insulating oxide or halide with moments into a metal.", "r²SCAN can give a metal moments that are too large, or that the real one lacks, and can choose the wrong order."], "caution": "The crystal's structure or ground state is in some doubt; see the notes after the results.", "values": {"anisotropy_constant_MJ_per_m3": null}, "structure": {"cell": {"a": 4.936, "b": 5.618, "c": 5.629, "alpha": 69.83, "beta": 64.78, "gamma": 68.21}, "sites": [["Ag", "1a", 0, 0, 0], ["Pd", "1h", 0.5, 0.5, 0.5], ["Cl", "2i", 0.5026, 0.7492, 0.75], ["F", "2i", 0.1825, 0.3553, 0.806], ["F", "2i", 0.1928, 0.7848, 0.3709]], "relaxed_in": "r²SCAN", "starting_structure": "a calculated one, made by putting other elements into a structure from the Materials Project or the Crystallography Open Database and relaxing it with the learned potential PET-OMat"}, "ground_state": {"method": "r²SCAN", "program": "dft", "energy_above_hull_meV_per_atom": 34, "magnetic_order": "ferromagnetic", "kind_of_order_is_decided_in_this_method": false}, "notes_on_the_results": {"notes": ["None of the figures below is given as a value, since it is an oxide or a halide that comes out as a metal, which is often false and then spoils the anisotropy.", "Spin–orbit coupling is added to the collinear state by second variation. In r²SCAN the spin moments within atomic spheres are Ag 0.39, Pd 0.04, Cl 0.16, F1 0.05 μB. The net spin moment gives μ₀M = 0.09 T.", "The easiest direction comes out as [1 −0.58 −0.69]. Spins along [0.30 1 −0.76] cost 0.186 meV per magnetic atom more, and along [1 −0.07 0.69], the hardest, 0.727. The barrier between the first two is K = 0.233 MJ/m³, to within about 0.004 from the k-points and their smearing.", "Orbital moments within atomic spheres, in second variation, with the spins along [1 −0.58 −0.69] and then along [0.30 1 −0.76], and positive where parallel to the atom's spin: Ag 0.020 and 0.061; Pd 0.007 and −0.001; Cl 0.003 and 0.002 μB.", "The remaining notes are on the crystal's structure and ground state.", "The magnetic order is undecided, since the lowest states are too close to rank with confidence."]}, "run_times": {"this_property": ["r²SCAN single point with force-theorem magnetic anisotropy, 2 runs (8 atoms, 336 k-points, spin-polarised): 91 s and 1.9 min (2,688-point k-mesh for the non-self-consistent bands) on 16 vCPUs.", "pymatgen, Ewald sums of magnetic dipoles: 1 s on 4 vCPUs (AMD EPYC).", "Together these used 55 vCPU-minutes."]}}